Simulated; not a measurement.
{"formula": "LiLaSb2", "space_group": "P4/nmm", "property": "plasma frequency and Fermi velocity", "method": {"name": "r²SCAN+rVV10", "program": "The DFT code and BoltzTraP2 26.3.1", "known_error": "In our tests on 28 metals, its plasma frequencies missed the measured ones by 13% in the median and were mostly too high, most of all in the magnets Fe and FeSn, at 1.7 and 2.6 times the measured."}, "caution": "Some of these results are doubtful; see the notes after them.", "structure": {"origin_choice": 2, "cell": {"a": 4.35, "c": 11.205}, "sites": [["Li", "2a", 0.75, 0.25, 0], ["La", "2c", 0.25, 0.25, 0.2629], ["Sb", "2b", 0.75, 0.25, 0.5], ["Sb", "2c", 0.25, 0.25, 0.8422]], "relaxed_in": "r²SCAN+rVV10", "starting_structure": "a calculated one from the Open Quantum Materials Database"}, "values": {"plasma_frequency_eV": null, "rms_fermi_velocity_1e5_m_per_s": null, "resistivity_times_mean_free_path_1e-16_ohm_m2": null}, "ground_state": {"method": "r²SCAN+rVV10", "program": "dft", "energy_above_hull_meV_per_atom": 0, "magnetic_order": "none"}, "notes_on_the_results": {"notes": ["The sums over the Fermi surface are at 300 K, without spin–orbit coupling. The plasma frequency is Drude's, unscreened. All electrons are taken to have one mean free path λ, which isn't calculated. Correlations that make electrons heavier are left out. The figures below failed a check, so they are only a guide, and aren't given as values.", "The plasma frequency is 4.34 eV in the ab plane and 0.65 along c, with a root mean square of 3.56. The root-mean-square velocity is 7.90 × 10⁵ m/s. On their own k-mesh, these sums have 0.21 states per eV and atom at the Fermi level.", "The resistivity times λ is 25.7 × 10⁻¹⁶ Ω m² in the ab plane and 734 along c, with a harmonic mean of 37.9.", "These figures aren't quite converged: between the two densest k-meshes that were used, the lowest, the middle and the highest plasma frequency differ by 0.01, 0.15 and 0.15 eV, and their root mean square by 3%.", "These figures fail our check of the slopes at some points, where the interpolated ones are about 11% too shallow."]}, "run_times": {"this_property": ["r²SCAN+rVV10 single point with band energies (8 atoms, 200 k-points, bands at 50 k-points): 21 s on 4 vCPUs (Intel Xeon).", "r²SCAN+rVV10 single point with band energies, 17 runs (8 atoms, 200 k-points): from 10 s (bands at 105 k-points) to 82 s (bands at 2,150 k-points) on 16 vCPUs (Intel Xeon), summing to 11 min.", "BoltzTraP2, band interpolation and Boltzmann transport, 5 runs (8 atoms, 5 bands): from 5 s (50 irreducible k-points) to 22 s (1,632 irreducible k-points) on 4 vCPUs (Intel Xeon), summing to 48 s.", "BoltzTraP2, band interpolation and Boltzmann transport, 2 runs (8 atoms, 5 bands): 82 s (4,301 irreducible k-points) and 13 min (11,532 irreducible k-points) on 32 vCPUs (AMD EPYC).", "Together these used 11 vCPU-hours."]}}